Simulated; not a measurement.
{"formula": "GaAl2N3", "space_group": "Cm", "property": "band gap under pressure", "method": {"name": "r²SCAN, from cells of slightly less and more volume with the shape and atoms relaxed, at 0 K", "program": "dft", "known_error": "In our tests of r²SCAN on nine mostly stiff crystals without moments, the gap's dE/d ln V was on average 1.0 eV from the measured one and its dE/dP 7 meV per GPa, though a soft crystal's error per GPa can be many times that."}, "notes": ["The remaining notes are on the crystal's structure and ground state.", "The gap in r²SCAN is typically 20 to 30% too narrow, by our tests."], "values": {"gap_slope_with_pressure_meV_per_GPa": 38.9, "gap_slope_with_log_volume_eV": -8.04, "least_direct_gap_slope_with_log_volume_eV": -8.04, "hydrostatic_bulk_modulus_GPa": 207}, "structure": {"cell": {"a": 11.475, "b": 3.131, "c": 7.413, "beta": 104.81}, "sites": [["Ga", "2a", 0, 0, 0], ["Ga", "2a", 0.3325, 0, 0.6641], ["Al", "2a", 0.0556, 0, 0.6086], ["Al", "2a", 0.3866, 0, 0.2773], ["Al", "2a", 0.6655, 0, 0.3324], ["Al", "2a", 0.7208, 0, 0.945], ["N", "2a", 0.1282, 0, 0.8691], ["N", "2a", 0.1784, 0, 0.4784], ["N", "2a", 0.4621, 0, 0.5367], ["N", "2a", 0.5144, 0, 0.1574], ["N", "2a", 0.7913, 0, 0.2067], ["N", "2a", 0.8451, 0, 0.8202]], "relaxed_in": "r²SCAN", "starting_structure": "a calculated one from the Materials Project"}, "ground_state": {"method": "r²SCAN", "program": "dft", "energy_above_hull_meV_per_atom": 6, "band_gap_eV": 3.89, "magnetic_order": "none"}, "notes_on_the_results": {"notes": ["With 2% less and more volume (steps of 0.02 in ln V), and the shape and atoms relaxed, the pressure changes by +4.30 and −3.97 GPa, which is a bulk modulus of 207 GPa. Each 1% of volume changes a by 0.35%, b by 0.33% and c by 0.33%, and the angles too.", "The r²SCAN gap changes by +161 meV when squeezed and by −160 meV when stretched, so dE/d ln V is −8.04 eV and dE/dP is 38.9 meV per GPa.", "The gap stays direct, so the least direct gap has nearly the same slope."]}, "run_times": {"this_property": ["r²SCAN relaxation in a fixed cell, 7 runs (12 atoms, 375 k-points): from 18 s to 36 s (both of those: 3 steps) on 16 vCPUs (AMD EPYC), summing to 2.9 min.", "r²SCAN single point with band energies, 3 runs (12 atoms, 81 k-points, bands at 65 k-points): 8 to 9 s each on 4 vCPUs (AMD EPYC), summing to 26 s.", "Together these used 49 vCPU-minutes."]}}